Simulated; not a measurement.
{"formula": "C21H40N8O11", "space_group": "P1", "property": "relaxed structure and formation energy", "method": {"name": "r²SCAN+rVV10", "program": "dft", "known_error": "On molecular and organic crystals with hydrogen in our tests, none with a Hubbard U, it put 14 formation energies 0.1 eV per atom below their measured enthalpies, and made volumes 5% too small, on average. Its competing phases and elements may have used any of our builds. Put on one zero, their energies agreed within 0.13 meV per atom in nine of ten, but about one magnetic run in fifty ended in another state."}, "notes": ["The hull is built from a list of measured and predicted phases of these elements, in the same method. Most of those were relaxed by a learned potential and then loosely by DFT, which in a few left the potential's cell as it was.", "The formation energy leaves out zero-point energy, which matters with so much hydrogen, and in our tests those of compounds rich in N–H bonds lay 0.06 to 0.19 eV per atom below their measured enthalpies.", "The cohesive energy is relative to free atoms, and not to free molecules.", "An organic compound can lie far above the hull and still keep, since its bonds change only over high barriers.", "The groups are judged by their atoms' distances, and leave out bonds to metals.", "A label such as C1 counts that element's sites, in the structure's order.", "The formation energy is relative to graphite, H₂ molecules, O₂ molecules and N₂ molecules.", "Our list of phases has no other structure of this formula, so none was compared.", "In a crystal of molecules, the gap in r²SCAN+rVV10 was typically 35 to 45% narrower than by G₀W₀ in our tests."], "structure": {"cell": {"a": 7.437, "b": 8.992, "c": 10.314, "alpha": 86.31, "beta": 78.66, "gamma": 79.66}, "sites": [["C", "1a", 0, 0, 0], ["C", "1a", -0.007, 0.6108, 0.3352], ["C", "1a", 0.1513, 0.6359, 0.5136], ["C", "1a", 0.1747, 0.5912, 0.6525], ["C", "1a", 0.3104, 0.2122, 0.136], ["C", "1a", 0.3247, 0.2358, 0.3757], ["C", "1a", 0.3799, 0.5867, 0.9864], ["C", "1a", 0.3837, 0.1331, 0.2563], ["C", "1a", 0.4008, 0.3237, 0.9129], ["C", "1a", 0.4465, 0.9215, 0.6554], ["C", "1a", 0.4792, 0.4712, 0.8853], ["C", "1a", 0.4753, 0.2206, 0.7949], ["C", "1a", 0.4813, 0.3284, 0.3583], ["C", "1a", 0.6032, 0.9709, 0.7103], ["C", "1a", 0.6546, 0.2107, 0.3141], ["C", "1a", 0.6929, 0.0009, 0.1561], ["C", "1a", 0.7334, 0.8337, 0.7526], ["C", "1a", 0.8345, 0.5351, 0.3129], ["C", "1a", 0.9059, 0.9802, 0.1434], ["C", "1a", 0.9411, 0.7806, 0.3113], ["C", "1a", 0.9459, 0.156, 0.9427], ["H", "1a", -0.0082, 0.2804, 0.7729], ["H", "1a", 0.0522, 0.7519, 0.1163], ["H", "1a", 0.0495, 0.5586, 0.7131], ["H", "1a", 0.1087, -0.0169, 0.5996], ["H", "1a", 0.1197, 0.5694, 0.2639], ["H", "1a", 0.1447, 0.1073, 0.7788], ["H", "1a", 0.1512, 0.9745, 0.9912], ["H", "1a", 0.2116, 0.6849, 0.6981], ["H", "1a", 0.1865, 0.302, 0.3777], ["H", "1a", 0.2495, 0.3481, 0.9213], ["H", "1a", 0.2875, 0.4941, 0.6493], ["H", "1a", 0.3214, 0.1663, 0.4665], ["H", "1a", 0.3285, 0.0273, 0.2745], ["H", "1a", 0.4308, 0.7378, 0.1085], ["H", "1a", 0.4039, 0.81, 0.501], ["H", "1a", 0.4554, 0.5177, 0.7886], ["H", "1a", 0.4663, 0.4172, 0.2814], ["H", "1a", 0.4873, 0.381, 0.4491], ["H", "1a", 0.5337, 0.0328, 0.9132], ["H", "1a", 0.5759, 0.2364, 0.0461], ["H", "1a", 0.6287, 0.6265, 0.0232], ["H", "1a", 0.6288, 0.4497, 0.8827], ["H", "1a", 0.6327, 0.8494, 0.4899], ["H", "1a", 0.6651, 0.7755, 0.8392], ["H", "1a", 0.6815, 0.0322, 0.6301], ["H", "1a", 0.7064, 0.151, 0.3988], ["H", "1a", 0.7043, 0.581, 0.378], ["H", "1a", 0.7223, 0.3272, 0.6242], ["H", "1a", 0.7664, 0.2578, 0.25], ["H", "1a", 0.7804, 0.7552, 0.6719], ["H", "1a", 0.8556, 0.8691, 0.7763], ["H", "1a", 0.8166, 0.5509, 0.2103], ["H", "1a", 0.875, 0.4336, 0.9833], ["H", "1a", 0.868, 0.4145, 0.3352], ["H", "1a", 0.9146, 0.2292, 0.5786], ["H", "1a", 0.9444, 0.0597, 0.2038], ["H", "1a", 0.9638, 0.9178, 0.9399], ["H", "1a", 0.9539, 0.4995, 0.5244], ["H", "1a", 0.998, 0.5591, 0.9732], ["H", "1a", 0.9891, 0.9691, 0.4933], ["O", "1a", 0.0215, 0.0404, 0.5481], ["O", "1a", 0.1426, 0.2356, 0.1356], ["O", "1a", 0.2068, 0.6182, 0.0087], ["O", "1a", 0.2459, 0.7207, 0.4413], ["O", "1a", 0.2828, 0.9382, 0.7173], ["O", "1a", 0.4798, 0.2743, 0.6808], ["O", "1a", 0.6243, 0.9237, 0.0896], ["O", "1a", 0.8145, 0.2479, 0.0019], ["O", "1a", 0.8587, 0.8676, 0.4012], ["O", "1a", 0.8544, 0.332, 0.6053], ["O", "1a", 0.8786, 0.54, 0.9591], ["N", "1a", 0.0226, 0.5775, 0.4687], ["N", "1a", 0.0435, 0.189, 0.8255], ["N", "1a", 0.4399, 0.2535, 0.0363], ["N", "1a", 0.4867, 0.6513, 0.0472], ["N", "1a", 0.4986, 0.8564, 0.5393], ["N", "1a", 0.532, 0.0732, 0.819], ["N", "1a", 0.587, 0.1044, 0.2396], ["N", "1a", 0.9756, 0.8269, 0.1854]], "relaxed_in": "r²SCAN+rVV10", "before_relaxation": {"source": "a measured one from the Crystallography Open Database", "space_group": "P1", "cell": {"a": 7.601, "b": 9.072, "c": 10.503, "alpha": 86.8, "beta": 79.25, "gamma": 79.77}, "sites": [["C", "1a", 0, 0, 0], ["C", "1a", 0.0013, 0.618, 0.3314], ["C", "1a", 0.1621, 0.6444, 0.5052], ["C", "1a", 0.1885, 0.599, 0.6407], ["C", "1a", 0.3272, 0.2086, 0.1293], ["C", "1a", 0.3376, 0.235, 0.3659], ["C", "1a", 0.3855, 0.586, 0.9895], ["C", "1a", 0.3986, 0.1326, 0.2482], ["C", "1a", 0.4077, 0.3245, 0.9133], ["C", "1a", 0.4524, 0.9301, 0.6512], ["C", "1a", 0.4798, 0.473, 0.8883], ["C", "1a", 0.4809, 0.2249, 0.7956], ["C", "1a", 0.4912, 0.3266, 0.3533], ["C", "1a", 0.6044, 0.9767, 0.71], ["C", "1a", 0.6617, 0.2118, 0.3098], ["C", "1a", 0.7019, 0.0026, 0.1533], ["C", "1a", 0.726, 0.8376, 0.7524], ["C", "1a", 0.8502, 0.538, 0.3092], ["C", "1a", 0.9089, 0.9822, 0.1408], ["C", "1a", 0.9436, 0.7861, 0.3075], ["C", "1a", 0.9499, 0.1542, 0.9425], ["H", "1a", 0.0038, 0.2575, 0.7912], ["H", "1a", 0.0439, 0.7666, 0.1269], ["H", "1a", 0.0789, 0.5652, 0.6888], ["H", "1a", 0.0988, 0.0005, 0.5922], ["H", "1a", 0.1147, 0.581, 0.2686], ["H", "1a", 0.1228, 0.1205, 0.7882], ["H", "1a", 0.1334, 0.9773, 0.9946], ["H", "1a", 0.2115, 0.6848, 0.6839], ["H", "1a", 0.2198, 0.3005, 0.3617], ["H", "1a", 0.2723, 0.3477, 0.9224], ["H", "1a", 0.2924, 0.5172, 0.638], ["H", "1a", 0.3267, 0.1757, 0.4482], ["H", "1a", 0.3532, 0.0356, 0.2689], ["H", "1a", 0.4368, 0.7285, 0.1002], ["H", "1a", 0.4388, 0.8265, 0.5012], ["H", "1a", 0.4608, 0.514, 0.8016], ["H", "1a", 0.4775, 0.4089, 0.2881], ["H", "1a", 0.4942, 0.3694, 0.4374], ["H", "1a", 0.5257, 0.0414, 0.8972], ["H", "1a", 0.564, 0.2396, 0.0441], ["H", "1a", 0.6078, 0.6325, 0.0162], ["H", "1a", 0.612, 0.4546, 0.8887], ["H", "1a", 0.6228, 0.8695, 0.4882], ["H", "1a", 0.6556, 0.7848, 0.8224], ["H", "1a", 0.6801, 0.0304, 0.6408], ["H", "1a", 0.7086, 0.1598, 0.3852], ["H", "1a", 0.7387, 0.5741, 0.3704], ["H", "1a", 0.7468, 0.3375, 0.6312], ["H", "1a", 0.7583, 0.2598, 0.256], ["H", "1a", 0.7723, 0.7712, 0.6787], ["H", "1a", 0.8282, 0.8672, 0.7835], ["H", "1a", 0.8285, 0.5586, 0.2203], ["H", "1a", 0.8758, 0.4535, 0.9712], ["H", "1a", 0.886, 0.4299, 0.3226], ["H", "1a", 0.9068, 0.2665, 0.5612], ["H", "1a", 0.9412, 0.0572, 0.1949], ["H", "1a", 0.9658, 0.9258, 0.9476], ["H", "1a", 0.97, 0.5284, 0.5137], ["H", "1a", 0.9848, 0.5675, 0.9582], ["H", "1a", 0.9968, 0.9865, 0.4872], ["O", "1a", 0.0201, 0.0484, 0.5438], ["O", "1a", 0.1633, 0.2252, 0.1267], ["O", "1a", 0.2173, 0.6159, 0.0147], ["O", "1a", 0.2531, 0.7274, 0.4349], ["O", "1a", 0.2926, 0.9462, 0.7098], ["O", "1a", 0.4878, 0.2791, 0.6848], ["O", "1a", 0.6339, 0.9244, 0.0884], ["O", "1a", 0.8222, 0.2466, 0.0005], ["O", "1a", 0.8611, 0.8713, 0.3952], ["O", "1a", 0.8628, 0.3428, 0.603], ["O", "1a", 0.8865, 0.5412, 0.9582], ["N", "1a", 0.0345, 0.5865, 0.4619], ["N", "1a", 0.0445, 0.1843, 0.8298], ["N", "1a", 0.45, 0.2538, 0.0334], ["N", "1a", 0.4926, 0.6516, 0.0465], ["N", "1a", 0.5052, 0.8688, 0.5369], ["N", "1a", 0.5339, 0.0772, 0.8171], ["N", "1a", 0.5979, 0.1069, 0.2331], ["N", "1a", 0.9778, 0.8304, 0.1843]]}}, "values": {"formation_energy_eV_per_atom": -0.459, "energy_above_hull_meV_per_atom": 109, "cohesive_energy_eV_per_atom": 4.52, "band_gap_eV": 4.77, "gap_is_direct": false, "least_direct_gap_eV": 4.78, "density_g_per_cm3": 1.45, "volume_Å3_per_atom": 8.31, "magnetic_order": "none", "covalent_groups_of_non_metals_per_formula_unit": {"C21H34N8O8": 1, "H2O": 3}, "dimensions_of_bonding": 0, "is_polar": true, "nearest_neighbours_Å": {"H–O": 0.97, "H–N": 1.01, "C–H": 1.09, "C–O": 1.23, "C–N": 1.32}, "neighbours": {"C1, C6, C11 and C13": "2 H at 1.09 to 1.10 Å (106 to 108° apart) and 2 C at 1.50 to 1.53 Å (C–C–C 103 to 113°)", "C2, C8, C9, C14 and C19": "1 H at 1.09 to 1.10 Å, 1 N at 1.44 to 1.47 Å and 2 C at 1.52 to 1.54 Å", "C3, C5, C7, C10, C12, C16, C20 and C21": "1 O at 1.23 to 1.25 Å, 1 N at 1.32 to 1.35 Å and 1 C at 1.50 to 1.54 Å", "C4, C17 and C18": "3 H at 1.09 Å and 1 C at 1.50 to 1.52 Å", "C15": "2 H at 1.09 Å (109° apart), 1 N at 1.48 Å and 1 C at 1.53 Å (N–C–C 103°)", "H1 and H19": "1 N at 1.01 to 1.02 Å, facing 1 O at 2.16 to 2.18 Å (N–H···O 139 to 163°)", "H2, H6, H15, H20, H21, H23 and H38": "1 N at 1.02 to 1.03 Å, facing 1 O at 1.75 to 1.89 Å (N–H···O 157 to 177°)", "H3, H5, H7, H8, H9, H10, H11, H12, H13, H16, H17, H18, H22, H24, H25, H26, H27, H29, H30, H31, H32, H34, H36 and H37": "1 C at 1.09 to 1.10 Å", "H4, H28, H33, H35, H39 and H40": "1 O at 0.97 to 0.98 Å, facing 1 O at 1.76 to 1.92 Å (O–H···O 161 to 174°)", "H14": "1 N at 1.01 Å, facing 1 O at 2.37 Å (N–H···O 112°)", "O1, O10 and O11": "2 H at 0.97 to 0.98 Å (104 to 107° apart)", "O2, O3, O4, O5, O6, O7, O8 and O9": "1 C at 1.23 to 1.25 Å", "N1, N3, N6 and N8": "1 H at 1.02 to 1.03 Å and 2 C at 1.33 to 1.45 Å (C–N–C 120 to 124°)", "N2, N4 and N5": "2 H at 1.01 to 1.03 Å (117 to 120° apart) and 1 C at 1.32 to 1.33 Å", "N7": "3 C (1 at 1.34, 1 at 1.47 and 1 at 1.48 Å)"}, "lowest_mixture_of_other_formulas": [{"formula": "NH3·H2O", "space_group": "Pbca", "share_of_atoms": 0.438, "formation_energy_eV_per_atom": -0.675}, {"formula": "(NH4)2CO3·H2O", "space_group": "Pnma", "share_of_atoms": 0.319, "formation_energy_eV_per_atom": -0.855, "structure_is_from": "OQMD"}, {"formula": "C", "share_of_atoms": 0.244}], "energy_above_that_mixture_meV_per_atom": 109}, "measured": ["Measured at 160 K: a = 7.601 Å, b = 9.072 Å, c = 10.503 Å, α = 86.80°, β = 79.25° and γ = 79.77° (Ghasparian et al., Chemical Communications, 2006; COD 7100618). The relaxed volume is 5.0% smaller. In the measured cell, the relaxed fractional coordinates put every atom but H within 0.16 Å of its measured place, and every H within 0.36 Å. A measured place of H is often rough, above all where it was found with X-rays, which hardly see H and put it too near the atom that it is bonded to."], "notes_on_the_results": {"notes": ["DFT reaches this structure both by itself and after a learned potential has taken the relaxation's first steps. No distortion of lower symmetry was looked for, except any that an order of spins or orbitals brings, so the crystal may be unstable against one.", "Its volume ends 5% smaller than in the measured structure from which it began. The calculation leaves out thermal and zero-point expansion.", "The strongest bonds, judged by their lengths, form separate C₂₁H₃₄O₈N₈ and H₂O groups, and the shortest contact between those is H–O at 1.75 Å. That joins two of one kind of part, and not parts of different kinds. Between atoms other than H it is O–O at 2.74 Å.", "No moments survive from a start with parallel spins.", "The band gap is indirect, from the zone-boundary point k = (0, 0, 0.5) to the zone-boundary point k = (0, 0.5, 0). The least direct gap lies at the zone-boundary point k = (0, 0.5, 0). Here k is in the reciprocal axes of the conventional cell."]}, "run_times": {"relaxation_and_ground_state": ["The learned potential PET-MAD, first guess at the structure, which DFT may not use (80 atoms): 93 s on 4 vCPUs (AMD EPYC).", "r²SCAN+rVV10 single point, 2 runs (80 atoms, 18 k-points, spin-polarised): 21 to 51 s each on 16 vCPUs.", "r²SCAN+rVV10 relaxation, 3 runs (80 atoms): from 34 s (60 k-points, 2 steps) to 75 s (12 k-points, 12 steps) on 16 vCPUs, summing to 2.7 min.", "r²SCAN+rVV10 single point with band energies, 2 runs (80 atoms, 18 k-points): 40 s (bands at 68 k-points) and 1.7 min (bands at 95 k-points) on 16 vCPUs.", "Together these used 1.8 vCPU-hours."]}}